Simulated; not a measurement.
{"formula": "ZrV4S8", "space_group": "P6_3/mmc", "property": "refractive index and optical absorption", "method": {"name": "r²SCAN by independent particles, moved to HSE06's gap, without excitons, local fields, phonons or spin–orbit coupling", "program": "dft", "known_error": "We have no test on magnets, and in our tests on 54 other crystals with direct gaps over 1.2 eV, it missed the refractive index measured below the gap by 3% on average."}, "notes": ["HSE06 can open a false gap in a magnetic chalcogenide, pnictide or intermetallic compound of V, Cr, Fe, Co or Ni that is really a metal, or make a real gap far too wide: in one of our tests three times the measured one.", "The onsets share the error of HSE06's gap. In our tests on 44 magnetic insulators of 3d metals, HSE06 missed the measured gap, mostly an edge of absorption, by 0.7 eV on average, and was usually too wide.", "The remaining notes are on the crystal's structure and ground state.", "A non-collinear magnetic order, of which none was calculated, may be lower.", "r²SCAN can choose the wrong magnetic order, or give one to a crystal that really has none."], "caution": "Some of these results are doubtful; see the notes after them.", "values": {"refractive_index_at_long_wavelengths": 3.93, "electronic_permittivity": 15.4, "refractive_index_at_589_nm": 3.82, "refractive_index_at_589_nm_by_polarisation": {"across c": 4.1, "along c": 3.32}, "birefringence_at_long_wavelengths": 0.65, "birefringence_at_589_nm": 0.799, "abbe_number": null, "onset_of_direct_absorption_at_1_per_μm_eV": 1.08, "onset_above_band_gap_eV": 0.01, "onset_of_direct_absorption_at_10_per_μm_eV": 1.13, "direct_absorption_at_589_nm_per_μm": 37, "efficiency_of_an_ideal_solar_cell_0.5_μm_thick_by_direct_absorption_percent": 31.9}, "structure": {"cell": {"a": 6.509, "c": 12.609}, "sites": [["Zr", "2a", 0, 0, 0], ["V", "2b", 0, 0, 0.25], ["V", "6h", 0.4919, 0.9838, 0.25], ["S", "4f", "1/3", "2/3", 0.131], ["S", "12k", 0.1686, 0.3372, 0.6345]], "relaxed_in": "r²SCAN", "starting_structure": "a guess, made by putting other elements into a known structure and scaling its cell"}, "ground_state": {"method": "r²SCAN", "program": "dft", "energy_above_hull_meV_per_atom": 106, "magnetic_order": "antiferromagnetic"}, "notes_on_the_results": {"notes": ["Every transition is moved up by 0.69 eV, which makes the least direct gap 1.08 eV, as in HSE06. That is also its band gap, to within 0.02 eV.", "The transition across r²SCAN's least direct gap is forbidden or nearly so: its Kane energy 2|p|²/m is under 0.01 eV. The first transition at that point whose mean Kane energy is 1 eV or more lies 1.80 eV higher. But absorption is strong just above that gap, so the transition across the least direct gap doesn't describe the edge.", "Up to 8 eV, the mean ε₂, smoothed by 0.1 eV, has peaks of 14 at 1.6 eV and 12 at 5.0 eV.", "Light of 589 nm lies above the direct gap, so the index there is the real part of a complex one, which we haven't tested and which can change fast with the wavelength. The mean index doesn't rise from 656 nm to 486, where it is 3.82 and 3.32, so it has no Abbe number.", "Sunlight (AM1.5G) offers 44.9 mA/cm² above the band gap of 1.07 eV, of which a film 500 nm thick on a mirror, with no reflection at its front, absorbs 44.5. With only the radiative loss of a perfect absorber with that gap, a film's efficiency would be 31.9%. That is as uncertain as the absorption near the edge.", "The shift exceeds the gap that it corrects, so the strength of the absorption near the edge is uncertain. Where that absorption is strong, the index is uncertain too, even at long wavelengths. In a magnet one shift for all transitions is crude, and those within an ion's own shell, which colour many such crystals, are missing. Its magnetic order, with its orbitals, has less symmetry than the given structure, and so adds to any difference between polarisations. Domains, or warmth, would average that part out.", "The order of its spins splits polarisations that the given structure makes alike, so the spread of the onsets is unsure, and the birefringence may owe something to that order.", "The remaining notes are on the crystal's structure and ground state.", "In its magnetic order, a distortion shifts atoms by up to 0.01 Å, which is averaged out in the structure that is given.", "Calculated moments can open a gap as narrow as this crystal's in one that is really a metal, as r²SCAN's do in TaSe₂, though a real gap may also be wider."]}, "run_times": {"this_property": ["HSE06 single point with band energies (52 atoms, 8 k-points, bands at 6 k-points, spin-polarised): 5.3 min on 32 vCPUs (AMD EPYC).", "r²SCAN single point with independent-particle optics (52 atoms, 128 k-points, 507 bands, k·p interpolation between the k-points, spin-polarised): 15 min on 16 vCPUs (AMD EPYC).", "r²SCAN single point with independent-particle optics (52 atoms, 128 k-points, 1 k-point for the optics, 161 empty bands, spin-polarised): 39 min on 16 vCPUs (AMD EPYC).", "Together these used 17 vCPU-hours."]}}